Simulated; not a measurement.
{"formula": "SrTa2O6", "space_group": "C2/m", "property": "Seebeck coefficient against doping and temperature", "of": {"carriers": "electrons"}, "method": {"name": "Boltzmann equation at a constant relaxation time, on HSE06's bands with spin–orbit coupling, as our own script fitted them to its levels and r²SCAN's", "program": "The DFT code and BoltzTraP2 26.3.1", "known_error": "In our only tests with gaps over 1 eV in r²SCAN, on three oxides and TiCoSb, whose gaps reach 2.2 eV, it fell short of all 14 measured coefficients, typically by a third."}, "notes": ["BoltzTraP2 interpolated the bands from 409 k-points that symmetry leaves distinct, and misses further points near the edges by about 1 meV.", "Each mass is that of one parabolic band with as many electrons and the same conductivity or Seebeck coefficient.", "While one sign of carrier conducts, the coefficient depends on how the relaxation time changes with energy, and not on its length. The second set of values has scattering in proportion to the density of states, which in doped crystals missed measurements by more, nearly always falling short, and sometimes had the wrong sign.", "Doping only moves the Fermi level in the static crystal's bands, which is crude at 10²¹ per cm³. Phonon drag and polarons are left out, and whether the crystal can be so doped or so heated isn't calculated.", "The remaining notes are on the crystal's structure and ground state.", "In a wide-gap oxide of Ti, V, Nb, Ta, Mo or W, the gap in r²SCAN is typically 0 to 15% below the measured edge of absorption, by our tests."], "caution": "Some of these results are doubtful; see the notes after them.", "structure": {"cell": {"a": 9.982, "b": 3.864, "c": 7.558, "beta": 114.86}, "sites": [["Sr", "2a", 0, 0, 0], ["Ta", "4i", 0.1762, 0, 0.6171], ["O", "4i", 0.0129, 0, 0.6752], ["O", "4i", 0.3005, 0, 0.4363], ["O", "4i", 0.3258, 0, 0.8604]], "relaxed_in": "r²SCAN", "starting_structure": "a calculated one from the Alexandria database"}, "values": {"net_doping_per_cm3": [1e+18, 1e+19, 1e+20, 1e+21], "seebeck_coefficient_microvolt_per_K": {"300 K": [-560, -364, -179, -83], "600 K": [-679, -481, -290, -140], "900 K": [-746, -548, -352, -172]}, "seebeck_coefficient_with_scattering_by_density_of_states_microvolt_per_K": {"300 K": [-502, -306, -126, -8], "600 K": [-594, -396, -204, -49], "900 K": [-656, -458, -262, -88]}, "seebeck_coefficient_by_axis_microvolt_per_K": {"best conducting": {"300 K": [-563, -366, -183, -92], "600 K": [-689, -492, -301, -149], "900 K": [-755, -557, -361, -178]}, "second": {"300 K": [-554, -357, -171, -60], "600 K": [-654, -456, -263, -112], "900 K": [-718, -519, -324, -147]}, "third": {"300 K": [-554, -356, -168, -30], "600 K": [-642, -444, -249, -87], "900 K": [-706, -508, -312, -140]}}, "conductivity_over_relaxation_time_1e18_per_ohm_m_s": {"300 K": [0.023, 0.23, 2.2, 19], "600 K": [0.02, 0.2, 2.0, 17], "900 K": [0.017, 0.17, 1.7, 15]}, "conductivity_over_relaxation_time_by_axis_1e18_per_ohm_m_s": {"best conducting": {"300 K": [0.048, 0.48, 4.7, 43], "600 K": [0.044, 0.44, 4.4, 41], "900 K": [0.039, 0.39, 3.8, 35]}, "second": {"300 K": [0.016, 0.16, 1.5, 10], "600 K": [0.013, 0.13, 1.2, 8.8], "900 K": [0.0092, 0.092, 0.89, 7.1]}, "third": {"300 K": [0.0051, 0.05, 0.48, 2.5], "600 K": [0.0038, 0.037, 0.35, 2.1], "900 K": [0.0026, 0.026, 0.25, 1.8]}}, "fermi_level_above_the_conduction_band_bottom_eV": {"300 K": [-0.1, -0.04, 0.03, 0.17], "600 K": [-0.27, -0.15, -0.02, 0.14], "900 K": [-0.47, -0.29, -0.11, 0.1]}, "conductivity_mass_in_electron_masses": {"300 K": [1.2, 1.2, 1.3, 1.5], "600 K": [1.4, 1.4, 1.4, 1.6], "900 K": [1.7, 1.7, 1.7, 1.9]}, "seebeck_mass_in_electron_masses": {"300 K": [1.7, 1.7, 1.7, 2.9], "600 K": [2.1, 2.1, 2.2, 2.8], "900 K": [2.4, 2.4, 2.4, 2.5]}, "highest_power_factor_over_relaxation_time_1e10_W_per_m_K2_s": {"300 K": 13, "600 K": 34, "900 K": 44}, "doping_at_that_power_factor_per_cm3": {"300 K": 1e+21, "600 K": 1e+21, "900 K": 1e+21}, "seebeck_coefficient_at_that_power_factor_microvolt_per_K": {"300 K": -83, "600 K": -140, "900 K": -172}, "with_a_coefficient_of_at_least_100_microvolt_per_K": {"highest_power_factor_over_relaxation_time_1e10_W_per_m_K2_s": {"300 K": 8.1}, "doping_at_that_power_factor_per_cm3": {"300 K": 4e+20}, "seebeck_coefficient_at_that_power_factor_microvolt_per_K": {"300 K": -101}}, "gap_of_these_bands_eV": 5.8}, "ground_state": {"method": "r²SCAN", "program": "dft", "energy_above_hull_meV_per_atom": 54, "magnetic_order": "none"}, "notes_on_the_results": {"notes": ["The bands are r²SCAN's, corrected by a fit to HSE06's own levels at 61 k-points. Near the edges the fit misses a point that is left out of it by about 2 meV, on average.", "The bands have a gap of 5.80 eV, against a gap of 4.69 eV in r²SCAN with spin–orbit coupling.", "Within 0.3 eV of their bottom, the conduction bands have minima at the zone-boundary point k = (1, 0, 0) (one valley) and at a point near k = (1, 0.3, −0.5) (2 valleys, 0.20 eV higher). Here k is in the reciprocal axes of the conventional cell. Valleys with a barrier of under 15 meV between them count as one.", "The values without an axis are for grains of all orientations side by side. In so low a symmetry the axes are the conductivity's principal ones, which are found anew at each doping and temperature. It can conduct under 5% as well along the third as it does at best, so the coefficient there is of little use.", "The highest power factor is sought among the dopings of 10¹⁷ to 10²¹ per cm³ that give the coefficient the carriers' own sign, and leave the Fermi level within 0.5 eV of the gap. At 300, 600 and 900 K it is still rising at one of those limits. At 300 K its coefficient is under 100 μV/K in size, so the carriers' own conduction of heat would leave a poor thermoelectric.", "The remaining notes are on the crystal's structure and ground state.", "The crystal lies 54 meV per atom above another structure of this formula, a measured one (COD 1534928) in space group Pnma."]}, "run_times": {"this_property": ["r²SCAN+SOC single point with band energies, 6 runs (9 atoms, 72 k-points): from 7 s (bands at 13 k-points) to 19 s (bands at 85 k-points) on 16 vCPUs (AMD EPYC), summing to 79 s.", "Gaussian-process model of a hybrid's correction to the bands, 3 runs: 2 to 4 s each on 4 vCPUs (Intel Xeon), summing to 8 s.", "HSE06+SOC single point with band energies, 2 runs (9 atoms, 36 k-points, light settings): 40 s (bands at 28 k-points) and 42 s (bands at 20 k-points) on 16 vCPUs (AMD EPYC).", "BoltzTraP2, band interpolation and Boltzmann transport (9 atoms, 9 bands, 409 irreducible k-points): 9 s on 4 vCPUs (Intel Xeon).", "BoltzTraP2, band interpolation and search for valleys (9 atoms, 9 bands, 409 irreducible k-points): 6 s on 4 vCPUs (Intel Xeon).", "Together these used 44 vCPU-minutes."]}}